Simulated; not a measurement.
{"formula": "Sr2NdCu2NbO8", "space_group": "I4/mcm", "property": "refractive index and optical absorption", "method": {"name": "r²SCAN by independent particles, moved to HSE06's gap, without excitons, local fields, phonons or spin–orbit coupling", "program": "our DFT code", "known_error": "We have no test on magnets or with 4f electrons held in the core, and in our tests on 54 other crystals with direct gaps over 1.2 eV, it missed the refractive index measured below the gap by 3% on average."}, "notes": ["The onsets share the error of HSE06's gap. In our tests on nine magnetic oxides of copper, HSE06's gap was always wider than the measured one, by 1.4 eV on average.", "Coordinates of k are in the reciprocal axes of the conventional cell.", "The remaining notes are on the crystal's structure and ground state.", "Nd is calculated as trivalent, with its 4f electrons held in the core, so their moment and levels are left out. Its PAW file is pslibrary's, regenerated with an added f projector that was set by agreement with VASP.", "r²SCAN can choose the wrong magnetic order, or give one to a crystal that really has none."], "caution": "Some of these results are doubtful; see the notes after them.", "values": {"refractive_index_at_long_wavelengths": 2.25, "electronic_permittivity": 5.05, "refractive_index_at_589_nm": 2.38, "refractive_index_at_589_nm_by_polarisation": {"across c": 2.49, "along c": 2.14}, "birefringence_at_long_wavelengths": 0.252, "birefringence_at_589_nm": 0.359, "abbe_number": 10, "onset_of_direct_absorption_at_1_per_μm_eV": 3.17, "onset_above_band_gap_eV": 0.57, "onset_of_direct_absorption_at_10_per_μm_eV": 3.3, "direct_absorption_at_589_nm_per_μm": 0, "efficiency_of_an_ideal_solar_cell_0.5_μm_thick_by_direct_absorption_percent": 2.3}, "structure": {"cell": {"a": 5.487, "c": 23.42}, "sites": [["Sr", "8g", 0, 0.5, 0.099], ["Nd", "4b", 0, 0.5, 0.25], ["Cu", "8f", 0, 0, 0.1779], ["Nb", "4c", 0, 0, 0], ["O", "8f", 0, 0, 0.0832], ["O", "8h", 0.1852, 0.6852, 0], ["O", "16l", 0.2484, 0.7484, 0.3162]], "relaxed_in": "r²SCAN", "starting_structure": "a calculated one from the Open Quantum Materials Database"}, "ground_state": {"method": "r²SCAN", "program": "our DFT code", "energy_above_hull_meV_per_atom": 0, "magnetic_order_without_4f_moments": "antiferromagnetic"}, "notes_on_the_results": {"notes": ["Every transition is moved up by 2.26 eV, which makes the least direct gap 3.17 eV, as in HSE06. The band gap in HSE06 is 2.60 eV, and without phonons nothing is absorbed between the two.", "The transition across r²SCAN's least direct gap, at the zone-boundary point k = (0.5, 0.5, 0), is weak: its Kane energy 2|p|²/m is 0.09 eV, as a mean over polarisations (0.00 across c and 0.28 along c). No transition at that point up to 3.0 eV higher has a mean Kane energy of 1 eV.", "The polarisations' onsets lie close together: their spread, from where one reaches 1 per μm to where all do, is 0.05 eV.", "Up to 10 eV, the mean ε₂, smoothed, has peaks of 9.6 at 3.6 eV and 5.3 at 7.7 eV.", "Sunlight (AM1.5G) offers 5.0 mA/cm² above the band gap of 2.60 eV, of which a film 500 nm thick on a mirror, with no reflection at its front, absorbs 1.1 by direct transitions. With only the radiative loss of a perfect absorber with that gap, a film's efficiency would be 2.3%. With so indirect a gap a real film also absorbs with a phonon's help, as silicon does, and could be far more efficient. That is as uncertain as the absorption near the edge.", "The shift exceeds the gap that it corrects, so the strength of the absorption near the edge is uncertain. Where that absorption is strong, the index is uncertain too, even at long wavelengths. In a magnet one shift for all transitions is crude, and those within an ion's own shell, which colour many such crystals, are missing. The 4f electrons of Nd are held in the core, so every transition from or to them is missing, and the real crystal can absorb light below these onsets.", "The remaining notes are on the crystal's structure and ground state.", "Without a U, the gap in r²SCAN of a compound with moments on an open d shell can be several times too narrow."]}, "run_times": {"this_property": ["Our DFT code, HSE06 single point with band energies (28 atoms, 25 k-points, bands at 5 k-points, spin-polarised): 13 min on 16 vCPUs (AMD EPYC).", "Our DFT code, r²SCAN single point with independent-particle optics, 2 runs (28 atoms, 100 k-points, spin-polarised): 69 s (1 k-point for the optics, 76 empty bands) and 22 min (119 empty bands) on 16 vCPUs (AMD EPYC).", "Together these used 9.6 vCPU-hours."]}}